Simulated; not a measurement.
{"formula": "Rb2SnBr6", "space_group": "Fm-3m", "property": "Seebeck coefficient against doping and temperature", "of": {"carriers": "electrons"}, "method": {"name": "Boltzmann equation at a constant relaxation time, on HSE06's bands with spin–orbit coupling, as our own script fitted them to its levels and r²SCAN's", "program": "The DFT code and BoltzTraP2 26.3.1", "known_error": "In our only tests with gaps over 1 eV in r²SCAN, on three oxides and TiCoSb, whose gaps reach 2.2 eV, it fell short of all 14 measured coefficients, typically by a third."}, "notes": ["BoltzTraP2 interpolated the bands from 43 k-points that symmetry leaves distinct, and misses further points near the edges by about 1 meV.", "Each mass is that of one parabolic band with as many electrons and the same conductivity or Seebeck coefficient.", "While one sign of carrier conducts, the coefficient depends on how the relaxation time changes with energy, and not on its length. The second set of values has scattering in proportion to the density of states, which in doped crystals missed measurements by more, nearly always falling short, and sometimes had the wrong sign.", "The highest power factor is sought among the dopings of 10¹⁷ to 10²¹ per cm³ that give the coefficient the carriers' own sign, and leave the Fermi level within 0.5 eV of the gap.", "Doping only moves the Fermi level in the static crystal's bands, which is crude at 10²¹ per cm³. Phonon drag and polarons are left out, and whether the crystal can be so doped or so heated isn't calculated.", "The remaining notes are on the crystal's structure and ground state.", "The gap of a halide in r²SCAN+rVV10 is typically 25 to 35% too narrow, by our tests."], "caution": "Some of these results are doubtful; see the notes after them.", "structure": {"cell": {"a": 10.588}, "sites": [["Rb", "8c", 0.25, 0.25, 0.25], ["Sn", "4a", 0, 0, 0], ["Br", "24e", 0.2468, 0, 0]], "relaxed_in": "r²SCAN+rVV10", "starting_structure": "a calculated one from the Materials Project"}, "values": {"net_doping_per_cm3": [1e+18, 1e+19, 1e+20, 1e+21], "seebeck_coefficient_microvolt_per_K": {"300 K": [-352, -168, -48, null], "600 K": [-443, -250, -93, null], "900 K": [-498, -303, -130, null]}, "seebeck_coefficient_with_scattering_by_density_of_states_microvolt_per_K": {"300 K": [-301, -126, -25, null], "600 K": [-390, -200, -53, null], "900 K": [-442, -248, -80, null]}, "conductivity_over_relaxation_time_1e18_per_ohm_m_s": {"300 K": [0.082, 0.8, 7.1, null], "600 K": [0.077, 0.76, 6.9, null], "900 K": [0.073, 0.72, 6.6, null]}, "fermi_level_above_the_conduction_band_bottom_eV": {"300 K": [-0.04, 0.04, 0.22, null], "600 K": [-0.14, -0.01, 0.2, null], "900 K": [-0.26, -0.07, 0.18, null]}, "conductivity_mass_in_electron_masses": {"300 K": [0.34, 0.35, 0.4, null], "600 K": [0.36, 0.37, 0.41, null], "900 K": [0.39, 0.39, 0.43, null]}, "seebeck_mass_in_electron_masses": {"300 K": [0.33, 0.33, 0.35, null], "600 K": [0.34, 0.34, 0.35, null], "900 K": [0.35, 0.35, 0.36, null]}, "highest_power_factor_over_relaxation_time_1e10_W_per_m_K2_s": {"300 K": 2.3, "600 K": 6.3, "900 K": 11}, "doping_at_that_power_factor_per_cm3": {"300 K": 2e+19, "600 K": 5e+19, "900 K": 9e+19}, "seebeck_coefficient_at_that_power_factor_microvolt_per_K": {"300 K": -136, "600 K": -134, "900 K": -140}, "gap_of_these_bands_eV": 2.13}, "ground_state": {"method": "r²SCAN+rVV10", "program": "dft", "energy_above_hull_meV_per_atom": 0, "magnetic_order": "none"}, "notes_on_the_results": {"notes": ["The bands are r²SCAN's, corrected by a fit to HSE06's own levels at 44 k-points. Near the edges the fit misses a point that is left out of it by about 6 meV, on average.", "The bands have a gap of 2.13 eV, against a gap of 1.49 eV in r²SCAN with spin–orbit coupling.", "Within 0.3 eV of their bottom, the conduction bands have minima at Γ (one valley).", "A null Seebeck coefficient at one doping is where the Fermi level would lie over 0.5 eV beyond the gap, which wasn't calculated."]}, "run_times": {"this_property": ["r²SCAN single point, 2 runs (9 atoms): 6 s (3×3×3 k-mesh) and 6 s (5×5×5 k-mesh) on 4 vCPUs (AMD EPYC).", "r²SCAN single point with band energies, 2 runs (9 atoms, 3×3×3 k-mesh): 4 s (bands at 2 k-points) and 7 s (bands at 20 k-points) on 4 vCPUs (AMD EPYC).", "r²SCAN+SOC single point with band energies, 3 runs (9 atoms, 3×3×3 k-mesh): from 9 s (bands at 3 k-points) to 14 s (bands at 10 k-points) on 4 vCPUs (AMD EPYC), summing to 36 s.", "r²SCAN+SOC single point with band energies (9 atoms, 3×3×3 k-mesh, bands at 51 k-points): 15 s on 16 vCPUs (AMD EPYC).", "Gaussian-process model of a hybrid's correction to the bands, 3 runs: 1 s each on 4 vCPUs (Intel Xeon), summing to 3 s.", "HSE06+SOC single point with band energies, 2 runs (9 atoms, 16 k-points, light settings): 50 s (bands at 14 k-points) and 88 s (bands at 27 k-points) on 16 vCPUs (AMD EPYC).", "BoltzTraP2, band interpolation and Boltzmann transport (9 atoms, 12 bands, 43 irreducible k-points): 4 s on 4 vCPUs (Intel Xeon).", "BoltzTraP2, band interpolation and search for valleys (9 atoms, 12 bands, 43 irreducible k-points): 2 s on 4 vCPUs (Intel Xeon).", "Together these used 45 vCPU-minutes."]}}